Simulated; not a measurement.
{"formula": "C15H13NO5S", "space_group": "P-1", "property": "relaxed structure and formation energy", "method": {"name": "r²SCAN+rVV10", "program": "dft", "known_error": "On molecular and organic crystals with hydrogen in our tests, none with a Hubbard U, it put 14 formation energies 0.1 eV per atom below their measured enthalpies, and made volumes 5% too small, on average. Its competing phases and elements may have used any of our builds. Put on one zero, their energies agreed within 0.13 meV per atom in nine of ten, but about one magnetic run in fifty ended in another state."}, "notes": ["The hull is built from a list of measured and predicted phases of these elements, in the same method. Most of those were relaxed by a learned potential and then loosely by DFT, which in a few left the potential's cell as it was.", "The formation energy leaves out zero-point energy, which matters with so much hydrogen.", "The cohesive energy is relative to free atoms, and not to free molecules.", "An organic compound can lie far above the hull and still keep, since its bonds change only over high barriers.", "The groups are judged by their atoms' distances, and leave out bonds to metals.", "A label such as C1 counts that element's sites, in the structure's order.", "The formation energy is relative to graphite, H₂ molecules, O₂ molecules, N₂ molecules and orthorhombic S₈.", "Our list of phases has no other structure of this formula, so none was compared."], "caution": "Some of these results are doubtful; see the notes after them.", "structure": {"cell": {"a": 6.631, "b": 6.965, "c": 15.347, "alpha": 86.95, "beta": 80.66, "gamma": 74.37}, "sites": [["C", "2i", 0.0152, 0.0114, 0.1833], ["C", "2i", 0.0344, 0.1755, 0.1287], ["C", "2i", 0.0967, 0.7689, 0.9371], ["C", "2i", 0.1276, 0.0957, 0.8272], ["C", "2i", 0.182, 0.2942, 0.1365], ["C", "2i", 0.2416, 0.8713, 0.9471], ["C", "2i", 0.2451, 0.336, 0.4508], ["C", "2i", 0.2558, 0.0376, 0.8931], ["C", "2i", 0.3077, 0.2551, 0.2127], ["C", "2i", 0.3133, 0.7427, 0.5749], ["C", "2i", 0.3527, 0.2655, 0.5211], ["C", "2i", 0.3577, 0.3686, 0.3692], ["C", "2i", 0.4095, 0.3088, 0.8601], ["C", "2i", 0.4223, 0.6694, 0.6444], ["C", "2i", 0.4279, 0.7712, 0.4932], ["H", "2i", 0.1122, 0.9634, 0.235], ["H", "2i", 0.0827, 0.6434, 0.9802], ["H", "2i", 0.0744, 0.3677, 0.4589], ["H", "2i", 0.139, 0.2217, 0.784], ["H", "2i", 0.1426, 0.7757, 0.5839], ["H", "2i", 0.2981, 0.1251, 0.2538], ["H", "2i", 0.2536, 0.4157, 0.8683], ["H", "2i", 0.2681, 0.2445, 0.5858], ["H", "2i", 0.3441, 0.8297, 0.9971], ["H", "2i", 0.3341, 0.6417, 0.7076], ["H", "2i", 0.4727, 0.2501, 0.1873], ["H", "2i", 0.4658, 0.2763, 0.7901], ["H", "2i", 0.521, 0.3685, 0.8877], ["O", "2i", 0.0185, 0.5096, 0.6832], ["O", "2i", 0.1245, 0.8469, 0.4281], ["O", "2i", 0.2036, 0.4318, 0.0857], ["O", "2i", 0.3999, 0.1297, 0.9086], ["O", "2i", 0.4154, 0.8799, 0.3493], ["N", "2i", 0.3143, 0.8379, 0.4188], ["S", "2i", 0.2089, 0.4755, 0.2825]], "relaxed_in": "r²SCAN+rVV10", "before_relaxation": {"source": "a measured one from the Crystallography Open Database", "space_group": "P-1", "cell": {"a": 6.747, "b": 7.43, "c": 15.201, "alpha": 85.25, "beta": 79.56, "gamma": 75.39}, "sites": [["C", "2i", 0.0029, 0.0102, 0.1846], ["C", "2i", 0.0149, 0.1717, 0.1328], ["C", "2i", 0.1131, 0.7759, 0.9327], ["C", "2i", 0.1301, 0.0965, 0.8272], ["C", "2i", 0.1542, 0.2896, 0.1432], ["C", "2i", 0.2472, 0.8787, 0.9442], ["C", "2i", 0.2512, 0.3359, 0.4518], ["C", "2i", 0.2561, 0.0404, 0.8919], ["C", "2i", 0.2743, 0.2499, 0.2212], ["C", "2i", 0.3214, 0.745, 0.5748], ["C", "2i", 0.3546, 0.2685, 0.5227], ["C", "2i", 0.361, 0.3632, 0.3688], ["C", "2i", 0.3947, 0.3086, 0.8655], ["C", "2i", 0.4249, 0.6755, 0.6456], ["C", "2i", 0.4328, 0.7704, 0.4928], ["H", "2i", 0.0868, 0.9731, 0.2283], ["H", "2i", 0.1064, 0.6695, 0.9688], ["H", "2i", 0.1069, 0.3628, 0.4603], ["H", "2i", 0.1351, 0.2044, 0.7921], ["H", "2i", 0.177, 0.774, 0.5832], ["H", "2i", 0.2308, 0.1532, 0.2612], ["H", "2i", 0.2563, 0.3867, 0.8749], ["H", "2i", 0.2819, 0.2501, 0.5794], ["H", "2i", 0.333, 0.8407, 0.9872], ["H", "2i", 0.3514, 0.6551, 0.702], ["H", "2i", 0.422, 0.2083, 0.1993], ["H", "2i", 0.4429, 0.2936, 0.8025], ["H", "2i", 0.4851, 0.365, 0.8899], ["O", "2i", 0.0029, 0.498, 0.6824], ["O", "2i", 0.137, 0.8586, 0.4281], ["O", "2i", 0.1732, 0.423, 0.0933], ["O", "2i", 0.3947, 0.1315, 0.9088], ["O", "2i", 0.4211, 0.8722, 0.3459], ["N", "2i", 0.3223, 0.8389, 0.4167], ["S", "2i", 0.2204, 0.4625, 0.2792]]}}, "values": {"formation_energy_eV_per_atom": -0.158, "energy_above_hull_meV_per_atom": 349, "cohesive_energy_eV_per_atom": 4.96, "band_gap_eV": 1.62, "gap_is_direct": false, "least_direct_gap_eV": 1.73, "density_g_per_cm3": 1.57, "volume_Å3_per_atom": 9.62, "magnetic_order": "none", "covalent_groups_of_non_metals_per_formula_unit": {"C15H13NO5S": 1}, "dimensions_of_bonding": 0, "is_polar": false, "nearest_neighbours_Å": {"C–H": 1.08, "C–O": 1.23, "O–N": 1.23, "C–C": 1.37, "O–S": 1.49}, "neighbours": {"C1, C3, C4, C6, C7, C10, C11 and C14": "1 H at 1.08 Å and 2 C at 1.37 to 1.41 Å (C–C–C 118 to 121°)", "C2": "3 C (1 at 1.40, 1 at 1.41 and 1 at 1.46 Å)", "C5 and C8": "1 O at 1.23 to 1.34 Å and 2 C at 1.40 to 1.52 Å", "C9": "2 H at 1.09 Å (111° apart), 1 C at 1.52 Å and 1 S at 1.83 Å (C–C–S 106°)", "C12": "2 C at 1.39 Å (122° apart) and 1 S at 1.79 Å", "C13": "3 H at 1.09 Å and 1 O at 1.43 Å", "C15": "2 C at 1.39 Å and 1 N at 1.46 Å", "H1, H2, H3, H4, H5, H6, H7, H8, H9, H10, H11, H12 and H13": "1 C at 1.08 to 1.09 Å", "O1": "1 S at 1.49 Å", "O2 and O5": "1 N at 1.23 Å", "O3": "1 C at 1.23 Å", "O4": "2 C at 1.34 and 1.43 Å (118° apart)", "N": "2 O at 1.23 Å (123° apart) and 1 C at 1.46 Å", "S": "1 O at 1.49 Å and 2 C at 1.79 and 1.83 Å"}, "lowest_mixture_of_other_formulas": [{"formula": "C", "share_of_atoms": 0.424}, {"formula": "H2O", "space_group": "R-3", "share_of_atoms": 0.371, "formation_energy_eV_per_atom": -1.067, "structure_is_from": "the Materials Project"}, {"formula": "(NH4)2CO3·H2O", "space_group": "Pnma", "share_of_atoms": 0.081, "formation_energy_eV_per_atom": -0.855, "structure_is_from": "OQMD"}, {"formula": "(NH4)2S5", "space_group": "P2_1/c", "share_of_atoms": 0.071, "formation_energy_eV_per_atom": -0.3, "structure_is_from": "the Materials Project"}, {"formula": "(NH4)2S", "space_group": "Fm-3m", "share_of_atoms": 0.052, "formation_energy_eV_per_atom": -0.377, "structure_is_from": "OQMD"}], "energy_above_that_mixture_meV_per_atom": 349}, "measured": ["Measured at 293 K: a = 6.747 Å, b = 7.430 Å, c = 15.201 Å, α = 85.25°, β = 79.56° and γ = 75.39° (Olivato et al., Acta Crystallographica B, 2000; COD 2101991). The relaxed volume is 7.1% smaller. In the measured cell, the relaxed fractional coordinates put every atom but H within 0.25 Å of its measured place, and every H within 0.52 Å. A measured place of H is often rough, above all where it was found with X-rays, which hardly see H and put it too near the atom that it is bonded to. One N atom's 2 nearest O in the measured crystal lie at a mean of 1.20 Å, and in the relaxed one the same atoms lie at a mean of 1.23 Å. Either the calculation or the measurement may be at fault, since published coordinates are often much less sure than the cell."], "notes_on_the_results": {"notes": ["DFT reaches this structure both by itself and after a learned potential has taken the relaxation's first steps. No distortion of lower symmetry was looked for, except any that an order of spins or orbitals brings, so the crystal may be unstable against one.", "Its volume ends 7% smaller and its cell's b ends 6% shorter than in the measured structure from which it began. The calculation leaves out thermal and zero-point expansion.", "The strongest bonds, judged by their lengths, form separate C₁₅H₁₃O₅NS groups, and the shortest contact between those is H–H at 2.16 Å. Between atoms other than H it is O–O at 3.09 Å.", "No moments survive from a start with parallel spins.", "The band gap is indirect, from a point near k = (0.03, −0.17, 0.42) to the zone-boundary point k = (0.5, 0.5, 0.5). The least direct gap lies at a point near k = (0.1, 0.3, 0.42). Here k is in the reciprocal axes of the conventional cell.", "In our tests on crystals of molecules, so narrow a gap in r²SCAN+rVV10 was typically 25 to 40% narrower than HSE06's, which may itself be too narrow."]}, "run_times": {"relaxation_and_ground_state": ["The learned potential PET-MAD, first guess at the structure, which DFT may not use (70 atoms): 38 s on 4 vCPUs (AMD EPYC).", "r²SCAN+rVV10 single point, 2 runs (70 atoms, 18 k-points, spin-polarised): 42 s each on 16 vCPUs (Intel Xeon).", "r²SCAN+rVV10 relaxation, 5 runs (70 atoms): from 6 s (12 k-points, 2 steps) to 43 s (18 k-points, 17 steps) on 16 vCPUs, summing to 2.1 min.", "r²SCAN+rVV10 single point with band energies, 2 runs (70 atoms, 18 k-points): 19 s (bands at 52 k-points) and 21 s (bands at 82 k-points) on 16 vCPUs (AMD EPYC).", "Together these used 70 vCPU-minutes."]}}